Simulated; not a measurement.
{"material": "amorphous Si₃₈B₃₇H₂₅ at 2.259 g/cm³", "nominal_atomic_percent": {"B": 37.0, "H": 25.0, "Si": 38.0}, "how_its_cells_were_made": "Learned potentials (NEPs) cooled 6 melts of about 120 atoms (starting temperature 2100 to 2300 K) at 4.7 to 19 K/ps, at the stated density. Of several coolings of each, the amorphous one of lowest energy was annealed by the learned potential PET-MAD. The amorphous ones were 6 from NEP89. VASP, in r²SCAN+rVV10 without spin, then relaxed each glass's atoms at 0 K. Springs hindered gas molecules from forming while it was hot. The density is an input. So fast a quench leaves far more dangling bonds than a real film has, and the composition may really crystallise or unmix.", "cell": "Number 1 of 6. One cell's values scatter about the glass's.", "atoms_in_the_cell": {"B": 44, "H": 30, "Si": 45}, "structure": {"method": "A learned potential's quench, last relaxed in r²SCAN+rVV10 by our DFT code.", "cubic_cell_side_angstrom": 10.916, "positions_angstrom": {"B": [[1.59, 10.56, 8.97], [9.34, 2.72, 7.31], [4.98, 5.34, 4.85], [5.47, 8.34, 4.3], [8.21, 8.19, 9.97], [2.96, 2.82, 1.97], [2.63, 2.42, 3.67], [6.16, 8.37, 5.9], [3.48, 7.36, 6.14], [3.79, 7.87, 4.35], [2.83, 0.05, 1.32], [4.55, 6.53, 7.43], [4.9, 8.16, 7.11], [5.01, 6.72, 3.84], [3.49, 6.22, 4.64], [9.57, 5.42, 7.68], [10.46, 2.69, 9.27], [2.48, 10.57, 2.99], [8.65, 3.01, 8.96], [8.87, 4.82, 9.26], [6.32, 6.67, 5.14], [4.49, 8.86, 5.61], [2.13, 1.63, 0.96], [0.43, 5.2, 8.13], [1.28, 0.5, 2.03], [0.96, 3.65, 8.76], [4.12, 0.23, 2.54], [6.21, 7.01, 6.97], [3.9, 5.56, 6.17], [10.7, 4.58, 9.69], [5.59, 5.49, 6.46], [4.15, 1.95, 2.93], [3.85, 1.46, 1.28], [10.83, 4.99, 6.46], [1.09, 3.88, 7.07], [8.36, 4.14, 7.73], [9.24, 4.35, 6.3], [3.33, 0.85, 4.0], [1.61, 0.99, 3.7], [9.46, 3.61, 10.24], [10.59, 3.28, 6.24], [0.21, 2.49, 7.67], [1.42, 2.21, 2.44], [3.51, 4.35, 1.6]], "H": [[7.75, 2.28, 9.21], [7.12, 7.02, 7.73], [8.77, 1.75, 6.89], [5.03, 4.3, 4.3], [10.83, 1.73, 9.95], [4.11, 9.98, 5.7], [6.52, 1.54, 1.69], [0.25, 10.88, 1.73], [9.28, 7.12, 5.73], [3.8, 0.66, 5.06], [8.67, 4.76, 5.34], [5.12, 2.51, 3.31], [2.52, 5.76, 4.13], [3.55, 8.14, 9.36], [0.09, 2.61, 5.29], [2.92, 10.12, 0.48], [7.07, 9.13, 6.04], [1.96, 3.43, 9.36], [7.41, 6.4, 4.72], [3.63, 5.02, 2.59], [0.8, 0.83, 4.55], [6.85, 4.06, 4.86], [2.1, 3.65, 6.52], [1.73, 1.91, 10.8], [0.72, 1.45, 7.49], [2.58, 3.27, 4.5], [9.16, 6.54, 7.55], [0.27, 5.71, 5.59], [3.21, 4.7, 6.55], [2.37, 0.34, 6.21]], "Si": [[1.45, 10.36, 6.95], [5.76, 6.23, 10.61], [10.25, 10.12, 5.97], [2.76, 5.68, 0.34], [5.8, 10.03, 3.15], [0.82, 7.87, 0.0], [6.99, 2.95, 1.82], [6.84, 0.51, 10.28], [8.96, 0.35, 4.5], [2.37, 8.62, 3.19], [8.1, 10.34, 2.54], [2.19, 8.73, 9.22], [3.45, 0.3, 8.99], [1.71, 8.07, 6.65], [5.99, 6.37, 2.15], [8.76, 0.61, 0.62], [6.66, 0.74, 4.74], [10.53, 7.89, 5.52], [5.32, 8.29, 1.03], [0.46, 5.61, 0.33], [6.8, 0.18, 8.01], [8.01, 6.25, 10.34], [6.45, 3.98, 7.4], [9.15, 2.85, 1.06], [9.04, 10.52, 7.86], [4.88, 3.68, 9.13], [3.95, 2.09, 7.68], [5.32, 4.25, 0.87], [4.84, 1.64, 10.48], [7.28, 2.9, 4.09], [10.48, 5.57, 2.47], [0.29, 7.61, 3.36], [10.75, 3.31, 2.62], [6.48, 9.15, 10.21], [9.71, 9.16, 0.12], [0.67, 7.11, 8.55], [3.94, 5.77, 9.23], [3.01, 7.86, 1.11], [9.31, 8.4, 2.26], [9.63, 8.44, 8.69], [5.07, 9.59, 8.42], [9.53, 2.55, 4.34], [8.34, 6.32, 1.75], [5.99, 1.84, 6.65], [10.62, 10.81, 9.53]]}}, "density": {"method": "It's an input.", "g_per_cm3": 2.26}, "pressure": {"method": "The static pressure at that density, in r²SCAN+rVV10 by our DFT code.", "known_error": "It was within 1.5 GPa of VASP's in 19 films. It depends on the quench, and isn't a prediction of a deposited film's stress.", "gpa": 8.0}, "thermal_conductivity": {"method": "Calculated by the harmonic theory of Allen and Feldman, in r²SCAN+rVV10 without spin, by our plane-wave PAW DFT code. That relaxed the cell's atoms again at its volume, to 0.003 eV/Å, and found its force constants by perturbation theory, at 500 eV and the k-point (¼, ¼, ¼). They were interpolated to 4×4×4 wavevectors. The long-ranged forces of the Born charges are left out in this cell, where the filled and empty levels at that k-point, which may be a defect's, lie within 0.5 eV, and the levels there are smeared by 0.05 eV. A mode's diffusivity sums its couplings to the others by the heat flux, and we gave that sum's delta function a Gaussian's standard deviation of 1.6 meV, which is four spacings of the lower half of the modes. The modes have Bose–Einstein statistics, and the structure is frozen at every temperature. Anharmonicity, the long free paths of sound waves, any electrons' heat and a film's interfaces are left out.", "known_error": "It failed its check, and can read far too low. For 17 films of silicon nitride, silicon and carbon at room temperature, it gave a median 0.7 of the measured value, and 0.4 to 1.0 for eight in ten. It told them apart no better than one constant does. Hydrogenated silicon came out at a third of the measured value, and a bulk diamond-like carbon at under a tenth. Three carbon films read 0.8 to 1.5 at room temperature, and 0.4 to 0.9 at 100 K.", "at_300_k_w_per_m_k": 0.601, "along_x_y_and_z_at_300_k_w_per_m_k": [0.628, 0.617, 0.557], "by_temperature_w_per_m_k": {"100 K": 0.35, "150 K": 0.459, "200 K": 0.526, "250 K": 0.57, "300 K": 0.601, "400 K": 0.639, "500 K": 0.661, "600 K": 0.674}}, "run_times": ["r²SCAN+rVV10 relaxation, perturbation theory and Allen–Feldman sums in our DFT code (119 atoms): 604 s on 16 vCPUs (AMD EPYC)."]}